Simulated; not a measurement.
{"formula": "IrTe6I3", "space_group": "R-3c", "property": "band gap under pressure", "method": {"name": "r²SCAN+rVV10, from cells of slightly less and more volume with the shape and atoms relaxed, at 0 K", "program": "dft", "known_error": "In our tests of r²SCAN on nine mostly stiff crystals without moments, the gap's dE/d ln V was on average 1.0 eV from the measured one and its dE/dP 7 meV per GPa, though a soft crystal's error per GPa can be many times that."}, "notes": ["Its molecules, chains or layers are only weakly bound to one another, so the modulus, and any slope per GPa, is rough.", "The slopes leave out spin–orbit coupling, which can change them.", "The remaining notes are on the crystal's structure and ground state.", "Without spin–orbit coupling, a narrow gap in r²SCAN+rVV10 of a compound of Sb, Te, Hg or Tl can be too wide as well as too narrow.", "With spin–orbit coupling a gap in r²SCAN+rVV10 is usually too narrow, so it needn't be nearer the real one than the gap without."], "caution": "The crystal's structure or ground state is in some doubt; see the notes after the results.", "values": {"gap_slope_with_pressure_meV_per_GPa": -63.7, "gap_slope_with_log_volume_eV": 1.21, "least_direct_gap_slope_with_log_volume_eV": 1.21, "hydrostatic_bulk_modulus_GPa": 18.9}, "structure": {"cell": {"a": 15.447, "c": 10}, "sites": [["Ir", "6a", 0, 0, 0.25], ["Te", "36f", 0.0684, 0.1632, 0.0959], ["I", "18e", 0.7309, 0, 0.25]], "relaxed_in": "r²SCAN+rVV10", "starting_structure": "a calculated one from the Materials Project"}, "ground_state": {"method": "r²SCAN+rVV10", "program": "dft", "energy_above_hull_meV_per_atom": 0, "band_gap_eV": 0.99, "band_gap_with_spin_orbit_eV": 0.87, "magnetic_order": "none"}, "notes_on_the_results": {"notes": ["With 2% less and more volume (steps of 0.02 in ln V), and the shape and atoms relaxed, the pressure changes by +0.42 and −0.34 GPa, which is a bulk modulus of 18.9 GPa. Each 1% of volume changes a by 0.45% and c by 0.10%.", "The r²SCAN+rVV10 gap changes by −24 meV when squeezed and by +24 meV when stretched, so dE/d ln V is 1.21 eV and dE/dP is −63.7 meV per GPa.", "The gap stays direct, so the least direct gap has nearly the same slope.", "The remaining notes are on the crystal's structure and ground state.", "The ground state's band edges weren't searched for again with spin–orbit coupling, so its gap with that may be too wide."]}, "run_times": {"this_property": ["r²SCAN+rVV10 relaxation in a fixed cell, 5 runs (20 atoms, 4×4×4 k-mesh): from 13 s (1 step) to 36 s (4 steps) on 16 vCPUs (AMD EPYC), summing to 2.0 min.", "r²SCAN+rVV10 single point with band energies, 3 runs (20 atoms, bands at 24 k-points): from 12 s (3×3×3 k-mesh) to 34 s (32 k-points) on 16 vCPUs, summing to 63 s.", "Together these used 48 vCPU-minutes."]}}